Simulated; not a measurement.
{"formula": "TiMoSn4", "space_group": "I4/mcm", "property": "Bader charges", "method": {"name": "r²SCAN, with Bader's analysis of the density", "program": "our DFT code", "known_error": "In our tests on over 100 crystals, our DFT code's and VASP's mean charges of an element differed by 0.01 e in the median, and by about 0.3 e at most, in perchlorates, where our DFT code's match a calculation with all the electrons."}, "notes": ["A Bader charge is not an oxidation state: in a salt it's usually smaller, and in an alloy it also counts how the atoms share the space.", "Our own script averages the atoms' charges, and gives any maximum of the density on a bond between two like atoms of a non-metal or metalloid to those atoms.", "Electrons between the atoms, as in an electride, count as an atom's unless the density has a maximum there.", "The values leave out spin–orbit coupling.", "The remaining notes are on the crystal's structure and ground state.", "r²SCAN puts grey tin, the reference for Sn, about 0.1 eV per atom too far below white tin, the metal (against the real difference in Mehl et al., arXiv:2010.07168). So a metal's formation energy can be about 0.1 eV too high for each Sn atom, as our fit to measured intermetallics also finds, with a wide scatter. That changes its energy above the hull only where elemental Sn is a competing phase."], "values": {"mean_charges_e": {"Ti": 1.21, "Mo": -0.15, "Sn": -0.26}, "mean_basin_volumes_Å3": {"Ti": 12.2, "Mo": 18.6, "Sn": 24.8}}, "structure": {"cell": {"a": 6.825, "c": 11.161}, "sites": [["Ti", "4c", 0, 0, 0], ["Mo", "4a", 0, 0, 0.25], ["Sn", "16l", 0.1547, 0.6547, 0.1349]], "relaxed_in": "r²SCAN", "starting_structure": "a calculated one from the Alexandria database"}, "ground_state": {"method": "r²SCAN", "program": "our DFT code", "energy_above_hull_meV_per_atom": 27, "magnetic_order": "none"}, "run_times": {"this_property": ["Our DFT code, r²SCAN single point with Bader charges (12 atoms, 400 k-points): 45 s on 4 vCPUs (AMD EPYC)."]}}